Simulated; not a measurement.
{"formula": "Ba4AgGa3", "space_group": "Pmm2", "property": "plasma frequency and Fermi velocity", "method": {"name": "r²SCAN", "program": "The DFT code and BoltzTraP2 26.3.1", "known_error": "In our tests on 28 metals, its plasma frequencies missed the measured ones by 13% in the median and were mostly too high, most of all in the magnets Fe and FeSn, at 1.7 and 2.6 times the measured."}, "notes": ["BoltzTraP2 interpolated the bands from 336 irreducible k-points. The sums over the Fermi surface are at 300 K, without spin–orbit coupling. The plasma frequency is Drude's, unscreened. All electrons are taken to have one mean free path λ, which isn't calculated. Correlations that make electrons heavier are left out.", "These are the figures of the magnetic order that is given, and can change much with that order."], "caution": "The crystal's structure or ground state is in some doubt; see the notes after the results.", "structure": {"cell": {"a": 4.625, "b": 5.303, "c": 11.481}, "sites": [["Ba", "1a", 0, 0, 0], ["Ba", "1b", 0, 0.5, 0.4975], ["Ba", "1c", 0.5, 0, 0.2897], ["Ba", "1d", 0.5, 0.5, 0.7916], ["Ag", "1a", 0, 0, 0.6963], ["Ga", "1b", 0, 0.5, 0.1956], ["Ga", "1c", 0.5, 0, 0.5955], ["Ga", "1d", 0.5, 0.5, 0.0923]], "relaxed_in": "r²SCAN", "starting_structure": "a calculated one from the Alexandria database"}, "values": {"plasma_frequency_eV": 2.39, "rms_fermi_velocity_1e5_m_per_s": 2.89, "resistivity_times_mean_free_path_1e-16_ohm_m2": 26.8, "lowest_plasma_frequency_eV": 1.37, "highest_plasma_frequency_eV": 3.26, "resistivity_times_mean_free_path_along_best_axis_1e-16_ohm_m2": 15.3, "resistivity_times_mean_free_path_along_worst_axis_1e-16_ohm_m2": 65.5, "spin_polarisation_of_current_percent": -5}, "ground_state": {"method": "r²SCAN", "program": "dft", "energy_above_hull_meV_per_atom": 50, "magnetic_order": "ferromagnetic", "kind_of_order_is_decided_in_this_method": false}, "notes_on_the_results": {"notes": ["The plasma frequency is 3.26 eV along a, 2.16 along b and 1.37 along c, with a root mean square of 2.39.", "The resistivity times λ is 15.3 × 10⁻¹⁶ Ω m² along a, 31.6 along b and 65.5 along c, with a harmonic mean of 26.8.", "The mean plasma frequency is 1.65 eV for the majority spin and 1.73 eV for the minority spin, which add in squares. In these sums the two spins have 0.46 and 0.46 states per eV and atom, with root-mean-square velocities of 2.81 and 2.97 × 10⁵ m/s. With one relaxation time, the current's spin polarisation is 5%, in favour of the minority spin.", "The remaining notes are on the crystal's structure and ground state.", "The magnetic order is undecided, since a rougher run with opposed spins, which are slight within the atomic spheres, ended near or below parallel spins and wasn't followed up. DFT often gives a metal weak moments that the real one lacks, so this one's may not be real."]}, "run_times": {"this_property": ["r²SCAN single point with band energies, 5 runs (8 atoms, 336 k-points, spin-polarised): from 43 s (bands at 140 k-points) to 73 s (bands at 320 k-points) on 16 vCPUs (AMD EPYC), summing to 4.8 min.", "BoltzTraP2, band interpolation and Boltzmann transport, 3 runs (8 atoms, 12 bands): from 3 s (56 irreducible k-points) to 4 s (336 irreducible k-points) on 4 vCPUs (AMD EPYC), summing to 11 s.", "Together these used 78 vCPU-minutes."]}}